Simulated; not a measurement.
{"material": "amorphous SiO₂/largely crystalline HfO₂ with an oxide layer of 75% In and 25% Ca", "family": "dipole layers between amorphous silica and largely crystalline hafnia", "design": {"dopant": "Ca", "codopant": "In", "share": 75}, "added_cations_1e14_per_cm2": {"Ca": 1.81, "In": 5.44}, "method": "Learned potentials made this structure. NEP89 quenched the two films, and PET-MAD relaxed them, and then, with every mass set to 25 u, melted the middle of the stack at 5000 K, held it at 3200 K for 4.5 ps, cooled it to 1400 K in 9 ps and then to 100 K, and relaxed it. r²SCAN at 500 eV (PAW, Γ point, dipole correction) then relaxed it for up to 12 steps, towards 0.12 eV/Å. Atoms tagged 0 stayed where the potentials put them, and those tagged 2 moved as one body. The undoped stacks' and crystalline oxides' values were calculated beforehand in the DFT code, with the same PAW files. A threshold shift is the vacuum step of a blank, which is the same stack with a layer of HfO₂, less this stack's.", "check_against_measurements": "This method missed its check: for six elements, differences between mean shifts were 0.32 V off, where 0.25 was allowed and predicting no change gives 0.44. That supports a large change's direction, and not its size. The other quantities are unchecked. No measured shift was compared for Ca. No measured shift was compared for In.", "limits": "There is no silicon channel, gate metal or fixed charge, and the layer was put at the interface by hand. The potentials have no explicit long-range electrostatics. PET-MAD's energies favour large dipoles more than r²SCAN's do, so it probably exaggerates differences between layers. The slab's free faces can set its gap. The melt's height is fixed by an assumed volume for each oxide, which the added thickness mostly repeats.", "note": "This is one small glass. Its step scatters from glass to glass by 0.6 to 1.2 V, depending on the layer, so only the mean of many is a prediction. A state's shares are as the DFT code divides it among the atoms, and another division would give other shares.", "zero_of_the_shifts": "The blank only adds HfO₂ to HfO₂, which should shift nothing, yet its vacuum step lies 0.26 ± 0.05 V from that of the stack with no layer, for an unknown cause. So the zero of these shifts is unsure by about that much, and those from the blank were mostly more negative than the measured ones.", "threshold_shift_of_all_cells_V": {"mean": -0.485, "standard_error": 0.079, "cells": 127, "mean_from_the_stack_with_no_layer": -0.219}, "r2SCAN": {"vacuum_step_hafnia_less_silica_eV": -0.662, "slab_gap_eV": 3.042, "highest_filled_state_shares": {"O": 0.93, "Si": 0.01, "Hf": 0.04, "Ca": 0.02, "In": 0.0}, "lowest_empty_state_shares": {"O": 0.59, "Si": 0.08, "Hf": 0.02, "Ca": 0.01, "In": 0.3}, "threshold_shift_V": -1.282, "largest_force_left_eV_per_angstrom": 0.085, "dopants": {"Ca": {"effective_coordination_number": 4.38, "oxygen_bond_angstrom": 2.282, "share_of_its_oxygens_on_Si": 0.36, "share_of_its_oxygens_on_Hf": 0.73}, "In": {"effective_coordination_number": 4.38, "oxygen_bond_angstrom": 2.092, "share_of_its_oxygens_on_Si": 0.62, "share_of_its_oxygens_on_Hf": 0.46}}, "Si_O_Si_bridges": 39, "oxygens_on_one_Si": 18, "O_O_bonds": 0}, "structure_from_the_learned_potentials": {"cell_angstrom": [10.5, 10.5, 29.0], "elements": "O O O O O Si Si O Si Si Si Si O O O O O O Si O O O Si O Si Si O Si Si O O O O O O Si O O O O Si O O O O Si Si Si O O O Si Si Si O O O O O O O Si O O O Si O O Si Si O O Hf Hf O Hf Hf O Hf O O O O O Hf O O O O Hf O O Hf Hf Hf Hf Hf O Hf O O Hf Hf O O O O O O O O Hf O O Hf O Hf O O O O O Hf O O Hf O O O O O Hf O O O O Hf O Hf O O O Hf O O O O O O O Ca O In In In O O In In Ca O In O", "tags": "1110001010101101001111000100110001011100111010110101001111011100011100002121211222111211111221211111222121112222222222212111111221222111211212221111111111111111111", "positions_angstrom": [[7.496, 0.649, 9.985], [0.963, 8.043, 9.368], [8.509, 8.818, 15.294], [3.056, 2.138, 5.344], [9.836, 2.84, 7.636], [6.588, 8.017, 8.593], [8.803, 8.87, 16.891], [6.633, 6.939, 7.389], [2.596, 8.245, 9.333], [5.746, 5.693, 6.901], [7.453, 3.437, 16.061], [9.728, 3.36, 6.082], [9.429, 9.643, 10.553], [7.131, 5.704, 18.685], [7.892, 8.933, 8.439], [3.113, 1.741, 10.947], [4.562, 0.267, 6.511], [6.863, 2.815, 7.576], [7.911, 6.888, 11.119], [1.588, 3.774, 10.5], [6.308, 3.372, 17.203], [6.595, 7.477, 10.15], [1.737, 2.535, 6.177], [1.404, 1.349, 7.254], [3.181, 6.99, 6.757], [0.248, 6.642, 9.787], [0.522, 5.616, 8.586], [4.098, 9.515, 7.378], [9.104, 9.445, 12.146], [5.564, 1.033, 11.725], [2.936, 9.624, 8.529], [5.341, 8.984, 8.267], [10.031, 4.957, 6.207], [5.372, 0.05, 15.126], [1.696, 6.51, 6.355], [1.523, 2.205, 10.904], [4.613, 5.51, 13.878], [3.241, 3.453, 14.941], [3.284, 7.019, 8.391], [5.412, 4.876, 8.262], [4.601, 2.245, 11.248], [0.643, 1.531, 9.724], [9.146, 6.627, 10.099], [1.871, 3.975, 6.946], [7.075, 5.68, 11.734], [6.883, 3.196, 5.982], [2.188, 5.039, 11.283], [3.651, 4.233, 13.627], [3.531, 8.483, 6.255], [4.653, 3.332, 12.559], [0.426, 2.668, 5.222], [4.957, 7.058, 14.419], [5.512, 3.273, 8.377], [0.095, 1.511, 8.209], [8.416, 7.958, 12.212], [6.137, 6.965, 15.484], [1.04, 6.209, 11.161], [10.398, 9.641, 13.057], [6.562, 4.777, 5.852], [7.703, 2.571, 11.893], [7.898, 0.021, 12.575], [8.579, 10.158, 9.262], [9.449, 0.382, 8.111], [4.343, 6.039, 6.176], [8.344, 2.953, 5.374], [7.183, 1.111, 11.523], [5.343, 2.9, 9.95], [3.654, 7.787, 15.134], [0.892, 5.282, 7.047], [4.426, 1.811, 6.135], [4.299, 2.592, 7.558], [5.72, 2.302, 5.286], [7.427, 1.673, 23.348], [0.482, 5.108, 18.961], [2.174, 0.529, 23.768], [3.74, 9.881, 15.875], [3.926, 1.68, 23.348], [9.075, 9.177, 20.153], [0.071, 2.068, 19.902], [2.171, 5.783, 23.776], [0.423, 2.933, 21.769], [9.174, 8.223, 23.717], [4.886, 6.917, 19.41], [10.233, 8.386, 17.459], [4.24, 2.276, 19.747], [5.678, 0.529, 23.771], [5.83, 9.369, 20.224], [2.194, 9.332, 20.066], [8.478, 10.486, 17.14], [7.311, 3.572, 18.968], [1.099, 7.038, 15.16], [0.421, 5.458, 21.961], [3.921, 6.933, 23.346], [2.163, 0.361, 18.446], [9.174, 9.59, 22.239], [2.185, 3.138, 16.602], [0.358, 8.469, 19.408], [5.265, 4.244, 20.024], [5.9, 6.953, 17.44], [8.7, 3.8, 17.092], [9.171, 5.781, 23.778], [0.423, 1.676, 23.349], [5.675, 9.594, 22.243], [4.961, 8.734, 17.486], [5.673, 5.785, 23.775], [9.858, 6.67, 19.56], [0.227, 0.214, 18.902], [0.86, 1.964, 12.318], [7.426, 0.208, 21.95], [5.673, 2.971, 23.723], [9.175, 2.968, 23.731], [2.173, 9.597, 22.239], [2.17, 8.224, 23.712], [0.423, 8.184, 21.759], [7.424, 6.93, 23.348], [0.423, 0.211, 21.953], [9.173, 4.34, 22.256], [7.433, 2.931, 21.77], [5.67, 8.225, 23.718], [8.706, 1.93, 19.038], [3.924, 8.185, 21.759], [5.278, 7.838, 13.047], [2.18, 7.012, 16.682], [3.534, 3.373, 18.184], [0.674, 2.884, 18.182], [4.169, 8.806, 19.417], [1.432, 5.023, 17.105], [7.428, 8.18, 21.761], [3.923, 5.457, 21.962], [2.43, 10.036, 14.366], [3.927, 0.211, 21.955], [5.674, 4.345, 22.253], [2.176, 2.97, 23.723], [6.165, 1.954, 19.522], [4.006, 5.966, 17.196], [7.171, 4.423, 14.834], [0.422, 6.932, 23.345], [2.146, 1.693, 20.0], [3.711, 5.311, 19.106], [9.172, 0.524, 23.769], [9.469, 4.077, 20.049], [7.426, 5.457, 21.962], [2.171, 4.344, 22.252], [3.926, 2.933, 21.766], [2.43, 9.036, 17.421], [0.582, 2.065, 15.595], [1.839, 6.818, 18.867], [4.114, 0.37, 18.964], [2.818, 1.123, 16.693], [2.305, 4.724, 12.878], [7.39, 0.102, 19.214], [7.937, 1.978, 15.415], [0.942, 0.84, 13.967], [9.546, 1.815, 16.998], [7.339, 10.494, 15.078], [2.051, 4.544, 20.122], [3.21, 8.239, 10.812], [6.854, 4.055, 12.933], [4.772, 6.978, 11.31], [1.672, 8.089, 13.42], [3.67, 5.379, 10.779], [7.879, 7.279, 19.855], [7.625, 8.168, 17.837]]}, "structure_after_r2SCAN": {"cell_angstrom": [10.5, 10.5, 29.0], "elements": "O O O O O Si Si O Si Si Si Si O O O O O O Si O O O Si O Si Si O Si Si O O O O O O Si O O O O Si O O O O Si Si Si O O O Si Si Si O O O O O O O Si O O O Si O O Si Si O O Hf Hf O Hf Hf O Hf O O O O O Hf O O O O Hf O O Hf Hf Hf Hf Hf O Hf O O Hf Hf O O O O O O O O Hf O O Hf O Hf O O O O O Hf O O Hf O O O O O Hf O O O O Hf O Hf O O O Hf O O O O O O O Ca O In In In O O In In Ca O In O", "tags": "1110001010101101001111000100110001011100111010110101001111011100011100002121211222111211111221211111222121112222222222212111111221222111211212221111111111111111111", "positions_angstrom": [[7.555, 0.625, 9.987], [0.954, 8.026, 9.369], [8.571, 8.305, 15.071], [3.056, 2.138, 5.344], [9.836, 2.84, 7.636], [6.588, 8.017, 8.593], [8.852, 8.315, 16.668], [6.633, 6.939, 7.389], [2.581, 8.244, 9.325], [5.746, 5.693, 6.901], [7.573, 2.919, 15.984], [9.728, 3.36, 6.082], [9.447, 9.536, 10.51], [7.179, 5.132, 18.501], [7.892, 8.933, 8.439], [3.138, 1.57, 10.645], [4.562, 0.267, 6.511], [6.863, 2.815, 7.576], [7.892, 6.748, 11.063], [1.554, 3.654, 10.52], [6.422, 2.716, 17.109], [6.584, 7.393, 10.112], [1.737, 2.535, 6.177], [1.404, 1.349, 7.254], [3.181, 6.99, 6.757], [0.236, 6.628, 9.782], [0.522, 5.616, 8.586], [4.098, 9.515, 7.378], [9.099, 9.281, 12.08], [5.536, 0.8, 11.581], [2.936, 9.624, 8.529], [5.341, 8.984, 8.267], [10.031, 4.957, 6.207], [5.46, -0.489, 14.97], [1.696, 6.51, 6.355], [1.584, 2.066, 10.852], [4.804, 5.095, 13.717], [3.213, 3.119, 14.757], [3.284, 7.019, 8.391], [5.412, 4.876, 8.262], [4.601, 2.031, 11.1], [0.589, 1.465, 9.731], [9.135, 6.589, 10.029], [1.871, 3.975, 6.946], [7.144, 5.468, 11.608], [6.883, 3.196, 5.982], [2.168, 4.943, 11.227], [3.649, 3.95, 13.49], [3.531, 8.483, 6.255], [4.538, 3.051, 12.406], [0.426, 2.668, 5.222], [5.058, 6.68, 14.25], [5.512, 3.273, 8.377], [0.095, 1.511, 8.209], [8.387, 7.815, 12.153], [6.24, 6.562, 15.293], [1.02, 6.131, 11.144], [10.408, 9.398, 12.976], [6.562, 4.777, 5.852], [7.589, 2.434, 11.986], [7.896, -0.153, 12.525], [8.607, 10.134, 9.256], [9.449, 0.382, 8.111], [4.343, 6.039, 6.176], [8.344, 2.953, 5.374], [7.161, 0.984, 11.53], [5.399, 2.816, 9.914], [3.701, 7.285, 14.935], [0.892, 5.282, 7.047], [4.426, 1.811, 6.135], [4.299, 2.592, 7.558], [5.72, 2.302, 5.286], [7.499, 1.089, 23.138], [0.522, 4.557, 18.757], [2.246, -0.054, 23.557], [3.812, 9.378, 15.685], [3.998, 1.096, 23.138], [9.144, 8.624, 19.938], [0.151, 1.497, 19.718], [2.243, 5.199, 23.565], [0.496, 2.349, 21.559], [9.246, 7.639, 23.507], [4.933, 6.342, 19.194], [10.281, 7.859, 17.257], [4.314, 1.678, 19.561], [5.751, -0.055, 23.561], [5.902, 8.766, 20.012], [2.248, 8.779, 19.849], [8.516, 9.931, 16.939], [7.386, 2.985, 18.874], [1.13, 6.559, 15.025], [0.493, 4.874, 21.751], [3.994, 6.349, 23.135], [2.232, -0.189, 18.22], [9.246, 9.007, 22.028], [2.243, 2.642, 16.446], [0.418, 7.909, 19.192], [5.341, 3.656, 19.82], [5.97, 6.382, 17.243], [8.81, 3.257, 17.029], [9.244, 5.197, 23.568], [0.495, 1.092, 23.138], [5.747, 9.01, 22.032], [5.002, 8.146, 17.291], [5.746, 5.201, 23.564], [9.898, 6.117, 19.339], [0.291, -0.312, 18.629], [1.109, 1.766, 12.323], [7.498, -0.376, 21.74], [5.745, 2.387, 23.512], [9.247, 2.384, 23.52], [2.245, 9.013, 22.029], [2.243, 7.64, 23.501], [0.495, 7.6, 21.548], [7.496, 6.346, 23.137], [0.495, -0.373, 21.742], [9.246, 3.756, 22.046], [7.505, 2.347, 21.559], [5.742, 7.642, 23.507], [8.774, 1.332, 18.9], [3.997, 7.601, 21.549], [5.386, 7.498, 12.91], [2.265, 6.484, 16.496], [3.607, 2.802, 17.998], [0.751, 2.374, 18.028], [4.226, 8.233, 19.219], [1.5, 4.504, 16.915], [7.501, 7.596, 21.551], [3.995, 4.873, 21.752], [2.518, 9.564, 14.164], [3.999, -0.373, 21.745], [5.746, 3.761, 22.043], [2.248, 2.387, 23.512], [6.232, 1.341, 19.415], [4.093, 5.384, 16.98], [7.247, 4.023, 14.884], [0.494, 6.348, 23.134], [2.222, 1.11, 19.794], [3.787, 4.722, 18.904], [9.245, -0.06, 23.558], [9.528, 3.51, 19.863], [7.498, 4.873, 21.751], [2.243, 3.76, 22.041], [3.998, 2.349, 21.556], [2.489, 8.505, 17.208], [0.651, 1.593, 15.486], [1.878, 6.286, 18.65], [4.187, -0.208, 18.726], [2.896, 0.608, 16.478], [2.37, 4.702, 12.828], [7.434, -0.482, 19.009], [8.062, 1.507, 15.261], [1.094, 0.46, 13.841], [9.622, 1.241, 16.874], [7.434, 10.034, 14.928], [2.117, 4.008, 19.911], [3.188, 8.184, 10.801], [6.79, 3.998, 12.971], [4.722, 6.864, 11.147], [1.588, 7.674, 13.308], [3.606, 5.282, 10.623], [7.928, 6.72, 19.645], [7.687, 7.596, 17.613]]}, "run_times": ["melt and quench of 2 cells with the learned potential PET-MAD, 64 runs (163 atoms): 2,152 to 5,158 s each on 4 vCPUs (AMD EPYC, Intel Xeon).", "r²SCAN relaxation, 127 runs (163 atoms): 127 to 1,056 s each on 16 vCPUs (AMD EPYC, Intel Xeon).", "HSE06 single point, 4 runs (163 atoms): 449 to 488 s each on 16 vCPUs (AMD EPYC)."]}